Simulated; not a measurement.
{"formula": "Zr3Ti4", "space_group": "P6_3/m", "property": "plasma frequency and Fermi velocity", "method": {"name": "r²SCAN", "program": "The DFT code and BoltzTraP2 26.3.1", "known_error": "In our tests on 28 metals, its plasma frequencies missed the measured ones by 13% in the median and were mostly too high, most of all in the magnets Fe and FeSn, at 1.7 and 2.6 times the measured."}, "notes": ["BoltzTraP2 interpolated the bands from 96 irreducible k-points. The sums over the Fermi surface are at 300 K, without spin–orbit coupling. The plasma frequency is Drude's, unscreened. All electrons are taken to have one mean free path λ, which isn't calculated. Correlations that make electrons heavier are left out."], "values": {"plasma_frequency_eV": 2.32, "rms_fermi_velocity_1e5_m_per_s": 1.89, "resistivity_times_mean_free_path_1e-16_ohm_m2": 19.6, "lowest_plasma_frequency_eV": 1.98, "highest_plasma_frequency_eV": 2.88, "resistivity_times_mean_free_path_along_best_axis_1e-16_ohm_m2": 13.8, "resistivity_times_mean_free_path_along_worst_axis_1e-16_ohm_m2": 24.9}, "structure": {"cell": {"a": 8.175, "c": 4.83}, "sites": [["Zr", "6h", 0.4611, 0.0955, 0.25], ["Ti", "2c", "1/3", "2/3", 0.25], ["Ti", "6h", 0.0474, 0.8239, 0.25]], "relaxed_in": "r²SCAN", "starting_structure": "a calculated one from the Open Quantum Materials Database"}, "ground_state": {"method": "r²SCAN", "program": "dft", "energy_above_hull_meV_per_atom": 50, "magnetic_order": "none"}, "notes_on_the_results": {"notes": ["The plasma frequency is 1.98 eV in the ab plane and 2.88 along c, with a root mean square of 2.32. On their own k-mesh, these sums have 1.15 states per eV and atom at the Fermi level.", "The resistivity times λ is 24.9 × 10⁻¹⁶ Ω m² in the ab plane and 13.8 along c, with a harmonic mean of 19.6."]}, "run_times": {"this_property": ["r²SCAN single point with band energies, 3 runs (14 atoms, 200 k-points): from 9 s (bands at 48 k-points) to 29 s (bands at 320 k-points) on 16 vCPUs (AMD EPYC), summing to 52 s.", "BoltzTraP2, band interpolation and Boltzmann transport, 2 runs (14 atoms, 16 bands): 2 s (48 irreducible k-points) and 4 s (96 irreducible k-points) on 4 vCPUs (AMD EPYC).", "Together these used 14 vCPU-minutes."]}}